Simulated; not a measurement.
{"title": "Diffusion of V through ε-TaN, by Ta vacancies", "series": ["Guests in ε-TaN, on the Ta site", "V in conducting nitrides, on a metal's site"], "method": "Plane-wave PAW DFT in our DFT code, in a neutral periodic cell of the ideal crystal, of fixed size, at 0 K, with no zero-point energy or spin–orbit coupling. The learned potential PET-OMat-S 1.0 proposed starting structures, and gives none of the values. r²SCAN relaxed them with quicker settings: a 2×2×2 k-mesh, a smearing of 0.2 eV, coarser grids, larger cores for a host's late metals, and plane waves that fade out around 390 eV. r²SCAN's energies are single points at those structures, on a 5×4×4 mesh (interpolated from a coarser one) with that cutoff at 510 eV and a search for lower electronic and magnetic states, and are extrapolated from a smearing of 0.1 eV to none. PBEsol, RPBE and optB86b-vdW gave single points on the coarse mesh, with spin only where r²SCAN has moments and with those structures stretched to each one's own lattice, and take r²SCAN's correction for the mesh. Tantalum has 13 valence electrons.", "search": "The potential found 29 forms and tried 100 paths between them. r²SCAN then made 21 relaxations, screened the saddles that could matter by single points, and made 8 climbing-image elastic bands, from bent starts. No saddle's vibrations were calculated. The search allows one vacancy, within 6.1 Å of the guest, and at most one host atom on a wrong site, so it leaves out clusters of vacancies. This is diffusion through the perfect lattice, while in a real film grain boundaries are often much faster.", "definitions": "The migration barrier is the highest saddle of the lowest path found on which the guest can travel without end, over the defect's lowest form. The pair has to travel as a whole, so the vacancy must also get round the guest, or leave it and come back. A binding energy is positive where the two attract. The activation energies are the highest saddle over the lone guest on its site, with and without the cost of making the vacancy, and hold at low temperature while few guests are paired. But where a vacancy costs less than the binding energy, most guests on these sites are paired in equilibrium, so the one with equilibrium vacancies counts from the pair, and equals the migration barrier. Clusters aren't allowed for. A guest that prefers another sort of site has to pay that difference too. A removed host atom goes to a reservoir at either of two limits. Each is where the host meets that pure element (body-centred cubic Ta; N₂ gas) or, if that comes first, where the other element's vacancies cost nothing. Each method has its own limits, which are named as in r²SCAN. These are outer bounds, which ignore antisites, the host's other compounds and any that the guest would form. A relaxation volume is by how much the defect would swell the crystal at a fixed shape (which the bulk modulus also assumes), and directions are on the conventional cell's three axes.", "known_errors": "Against measurements, the main method's activation energies with equilibrium vacancies, taken at a pure element's chemical potential or midway between the two and not at these records' narrower limits, were 51% off on average (2.25 eV, and at worst 101% too high, for Mo in MoSi₂) for 10 cases in TiC, ZrC, NbC, NiAl, MoSi₂, TiSi₂, CoSi₂ and TiN, and 9 were too high. That misses our mark for the values. The other functionals erred alike. The cell's size and the search's limits explain a part. The rest, which wasn't tested, is probably that real samples are off stoichiometry, and diffuse by clusters of defects or along boundaries. So diffusion in a real film may be many decades faster. The barrier wasn't checked apart from the other terms. In tests, a final mesh 1.6 times as dense moved 9 barriers by 0.01 eV on average (0.4% of their size, and 0.03 eV at most), and 21 vacancies' formation energies by 0.03 eV on average (1.4% of their size, and 0.13 eV at most). Cells of twice the size moved 14 barriers by 0.09 eV on average (3.0% of their size, and 0.39 eV at most), and 12 vacancies' formation energies by 0.07 eV on average (2.3% of their size, and 0.29 eV at most). VASP in our DFT code's place moved 7 barriers by 0.01 eV on average (0.3% of their size, and 0.02 eV at most), and 4 vacancies' formation energies by 0.01 eV on average (0.3% of their size, and 0.02 eV at most). The search can miss a lower path or form. Of 53 routes that a test searched again, twice as hard and with other potentials, 4 ended with a saddle or a resting form over 0.1 eV lower, and 2 with one that much higher, by up to 23% of the barrier. Binding energies are less sure in proportion. The denser mesh moved 7 of them by 0.03 eV on average (9% of their size, and 0.06 eV at most), and the larger cells moved 10 by 0.04 eV (10%, and 0.14 eV at most).", "host": {"name": "ε-TaN", "structure": "the hexagonal ε phase", "space_group": "P-62m (189)", "r²SCAN lattice constants, Å": [5.201, 5.201, 2.909], "r²SCAN bulk modulus, GPa": 324, "supercell": "270 sites, at least 14.55 Å from their images", "formation energy, eV per atom": {"r²SCAN": -1.35, "PBEsol": -1.34, "RPBE": -0.98, "optB86b-vdW": -1.34}, "r²SCAN mean Bader charges, e": {"Ta": 1.72, "N": -1.72}, "r²SCAN chemical potentials, in eV from the pure elements'": {"Ta-rich": {"Ta": 0.0, "N": -2.7}, "N-rich": {"Ta": -2.7, "N": 0.0}}}, "values": {"migration barrier, eV": {"r²SCAN": 3.93, "PBEsol": 4.03, "RPBE": 3.76, "optB86b-vdW": 3.88}, "vacancy's formation energy, eV": {"against pure Ta": {"r²SCAN": 2.78, "PBEsol": 2.95, "RPBE": 2.15, "optB86b-vdW": 2.82}, "Ta-rich": {"r²SCAN": 2.78, "PBEsol": 2.95, "RPBE": 2.15, "optB86b-vdW": 2.82}, "N-rich": {"r²SCAN": 0.08, "PBEsol": 0.26, "RPBE": 0.19, "optB86b-vdW": 0.14}}, "activation energy with equilibrium vacancies, eV": {"Ta-rich": {"r²SCAN": 6.72, "PBEsol": 6.99, "RPBE": 5.93, "optB86b-vdW": 6.71}, "N-rich": {"r²SCAN": 4.02, "PBEsol": 4.3, "RPBE": 3.96, "optB86b-vdW": 4.03}}, "binding energy of the lowest pair, eV": {"r²SCAN": -0.01, "PBEsol": -0.01, "RPBE": -0.01, "optB86b-vdW": -0.01}, "activation energy at a fixed concentration of vacancies, eV": {"r²SCAN": 3.94, "PBEsol": 4.05, "RPBE": 3.78, "optB86b-vdW": 3.89}, "the path's highest hop that moves the guest": {"in which": "the guest moves 2.88 Å", "its top over the lowest pair, eV": {"r²SCAN": 2.53, "PBEsol": 2.96, "RPBE": 2.5, "optB86b-vdW": 2.79}}, "directions": "That barrier is for travel within the (0 0 1) plane or any equivalent. A vacancy that goes further than 6.1 Å from the guest wasn't tried, and might open more directions at that barrier.", "migration barrier in all three dimensions (an upper bound), eV": {"r²SCAN": 4.78, "PBEsol": 4.66, "RPBE": 4.56, "optB86b-vdW": 4.58}, "agreement": "r²SCAN, PBEsol, RPBE and optB86b-vdW put the migration barrier from 3.76 to 4.03 eV, a spread of 7% of r²SCAN's value."}, "rates": {"about": "Each is log₁₀ of a rate in s⁻¹, as ν exp(−E/kT) with that functional's energy. ν is 3.5 THz, the frequency in a sine-shaped well of the limiting hop's r²SCAN height, length and mass. That leaves out the entropy and the number of equivalent hops, which can add two or more decades, and an error of 0.1 eV is 0.75 decades at 400 °C.", "one pair's passages over the highest saddle": {"100 °C": {"r²SCAN": -40.6, "PBEsol": -41.9, "RPBE": -38.3, "optB86b-vdW": -39.9}, "400 °C": {"r²SCAN": -16.9, "PBEsol": -17.6, "RPBE": -15.6, "optB86b-vdW": -16.5}, "800 °C": {"r²SCAN": -5.9, "PBEsol": -6.4, "RPBE": -5.1, "optB86b-vdW": -5.7}}}, "the lowest form, in r²SCAN": {"form": "The guest is on a site of Ta, 0.01 Å from its centre. Empty site: Ta (5.3 Å from the guest).", "guest's nearest atoms' distances, Å": {"N": [1.96, 1.97, 1.97]}, "guest's Bader charge, e": 1.24, "guest's Bader volume, Å³": 10.7, "guest's moment, μB": 0.0, "relaxation volume, Å³": -6.8, "atoms around the guest (x y z from it, Å)": "N -0.98 -1.70 -0.02; N -0.98 1.71 -0.01; N 1.97 0.01 0.00; Ta 0.00 0.00 2.89; Ta -0.01 -0.03 -2.92; N 1.59 -2.73 -0.02; N -3.16 0.01 0.00; N 1.59 2.74 -0.01; Ta 0.01 -2.99 1.41; Ta -2.58 -1.49 1.43; Ta -2.58 1.50 1.44; Ta 2.59 -1.49 1.43; Ta -2.59 -1.48 -1.46; Ta 2.59 1.50 1.44; Ta 0.00 2.99 1.44; Ta -2.59 1.50 -1.46; Ta 0.00 2.99 -1.46; Ta 2.59 1.49 -1.46; Ta 2.61 -1.49 -1.46; Ta 0.00 -2.99 -1.56"}, "the highest saddle, in r²SCAN": {"on a hop in which": "an atom of Ta moves 2.87 Å", "that atom's nearest atoms' distances, Å": {"N": [1.92, 1.92, 2.43, 2.43]}, "guest's nearest atoms' distances, Å": {"N": [2.09, 2.09, 2.16, 2.16, 2.19, 2.19]}, "guest's Bader charge, e": 1.55, "guest's Bader volume, Å³": 9.2, "guest's moment, μB": 0.4, "relaxation volume, Å³": -4.2, "atoms around the guest (x y z from it, Å)": "N -0.55 -1.37 -1.48; N -0.55 -1.37 1.48; N 1.58 0.35 1.44; N 1.58 0.35 -1.44; N -1.01 1.32 -1.43; N -1.01 1.32 1.43; Ta 0.00 0.09 2.87; Ta 0.00 0.09 -2.87; Ta -2.57 1.58 0.00; Ta 2.59 1.56 0.00; Ta -2.54 -1.42 -1.44; Ta -2.54 -1.42 1.44; Ta 2.62 -1.39 1.44; Ta 2.62 -1.39 -1.44; Ta -0.01 3.07 1.45; Ta -0.01 3.07 -1.45"}, "path": {"about": "Energies here are r²SCAN's with the quicker settings, over form A, which is the lowest with the final ones. These hops can be repeated without end, and each round advances the guest by 2.6 Å along [1 0 0] on average.", "forms": {"A": {"energy, eV": 0.0, "form": "The guest is on a site of Ta, 0.01 Å from its centre. Empty site: Ta (5.3 Å from the guest)."}, "B": {"energy, eV": 0.2, "form": "The guest is on a site of Ta, 0.01 Å from its centre. Empty site: Ta (5.2 Å from the guest)."}, "C": {"energy, eV": 0.42, "form": "The guest is on a site of Ta, 0.07 Å from its centre. Empty site: Ta (2.9 Å from the guest)."}, "D": {"energy, eV": 0.22, "form": "The guest is on a site of Ta, 0.02 Å from its centre. Empty site: Ta (5.2 Å from the guest)."}, "E": {"energy, eV": 0.22, "form": "The guest is on a site of Ta, 0.02 Å from its centre. Empty site: Ta (6.0 Å from the guest)."}}, "hops": [{"from": "B", "to": "C", "in which": "an atom of Ta moves 2.84 Å", "top, eV": 3.73}, {"from": "C", "to": "C", "in which": "the guest moves 2.88 Å", "top, eV": 2.47}, {"from": "C", "to": "D", "in which": "an atom of Ta moves 2.87 Å", "top, eV": 3.92}, {"from": "D", "to": "E", "in which": "an atom of Ta moves 2.84 Å", "top, eV": 3.62}, {"from": "E", "to": "B", "in which": "an atom of Ta moves 2.84 Å", "top, eV": 3.66}]}, "run_times": ["r²SCAN relaxation of the perfect supercell, in our DFT code (270 atoms): 568 s on 16 vCPUs (AMD EPYC).", "r²SCAN single points at the full cutoff, on the fine mesh with a search for lower electronic states, and on the coarse mesh, in our DFT code, 2 runs (269 to 270 atoms): 63 to 91 s each on one H200.", "single points in PBEsol, RPBE, optB86b-vdW, in our DFT code, 2 runs (269 to 270 atoms): 1,193 to 1,600 s each on 8 vCPUs (AMD EPYC, Intel Xeon).", "relaxations of a reference crystal or molecule in each functional, in our DFT code, 8 runs (1 to 6 atoms): 5 to 84 s each on 8 vCPUs (AMD EPYC, Intel Xeon).", "a search for forms and paths with the learned potential PET-OMat-S 1.0, which only proposes structures (269 atoms): 2,605 s on 8 vCPUs (AMD EPYC).", "a stretch of the search for the lowest path, which is many r²SCAN relaxations and elastic bands, in our DFT code, 2 runs (269 atoms): 362 to 2,732 s each on one H100.", "r²SCAN single points at the full cutoff, on the fine mesh with a search for lower electronic states, and on the coarse mesh, in our DFT code, 8 runs (269 to 270 atoms): 73 to 235 s each on one H100.", "single points in PBEsol, RPBE, optB86b-vdW, in our DFT code, 2 runs (269 to 270 atoms): 21 to 282 s each on one H100.", "a search for single sites' forms with the learned potential PET-OMat-S 1.0, which only proposes structures, 2 runs (269 to 270 atoms): 416 to 2,452 s each on 4 vCPUs (AMD EPYC, Intel Xeon).", "r²SCAN relaxations of one site, in our DFT code (270 atoms): 2,058 s on 16 vCPUs (Intel Xeon 6975P-C).", "r²SCAN relaxations of one site, in our DFT code (269 atoms): 1,953 s on 8 vCPUs (AMD EPYC)."]}